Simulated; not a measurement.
{"formula": "Tl", "space_group": "P6_3/mmc", "property": "sound speeds, the Debye temperature, and rough estimates of the thermal conductivity", "method": {"name": "Christoffel's equation for sound, starting from the crystal as relaxed in vdW-DF2", "program": "VASP 6.6.1", "run_in": "vdW-DF2", "by_quantity": ["Debye temperature, longitudinal speed of sound, transverse speed of sound: vdW-DF2, from the elastic constants"], "in_general": "The elastic constants, from strained cells in the ground state's own method, give the speeds and the Debye temperature. Cahill's model gives the conductivity of a glass, and Slack's formula a rough one for the crystal, with no scattering calculated and the anharmonicity guessed from Poisson's ratio. In our test on 51 measured crystals, with r²SCAN's elastic constants, Slack's was typically off by a factor of 2.6, either way. The ground state's own program gives the stresses. Our own scripts fit the elastic constants to them, and apply the published formulas."}, "structure": {"cell": {"a": 3.765, "c": 5.926}, "sites": [["Tl", "2c", "1/3", "2/3", 0.25]], "relaxed_in": "vdW-DF2", "starting_structure": "a measured one from the Crystallography Open Database"}, "values": {"longitudinal_sound_speed_of_a_polycrystal_in_km/s": 1.64, "shear_sound_speed_of_a_polycrystal_in_km/s": 0.65, "Debye_mean_of_the_sound_speeds_in_km/s": 0.73, "highest_sound_speed_in_any_direction_in_km/s": 1.86, "lowest_sound_speed_in_any_direction_in_km/s": 0.52, "acoustic_impedance_of_a_polycrystal_in_MRayl": 15.3, "Debye_temperature_from_the_elastic_constants_in_K": 65, "least_lattice_thermal_conductivity_at_300_K_by_Cahill's_model_in_W/(m_K)": 0.15, "lattice_thermal_conductivity_at_300_K_by_Slack's_formula_in_W/(m_K)": null}, "notes_on_the_results": {"notes": ["Sound, from the elastic constants by VASP's vdW-DF2: in a polycrystal 1.64 km/s lengthwise and 0.65 in shear, from a bulk modulus of 19.8 GPa, a shear modulus of 4.0 GPa and a density of 9.33 g/cm³. Its acoustic impedance is 15.3 MRayl.", "The three waves' speeds in km/s are 1.59, 0.71 and 0.52 along a; 1.86, 0.71 and 0.71 along c. Over all directions they range from 0.52 to 1.86.", "Debye temperature: 65 K, from a mean speed of 0.73 km/s, which is over the single crystal's directions and weights the slowest waves most.", "Cahill's model gives 0.15 W/(m K) at 300 K for the conductivity that its lattice would have as a glass, which is roughly the least that it could have.", "In vdW-DF2 it is a metal, whose electrons carry and scatter heat, so Slack's estimate is left out."]}, "run_times": {"this_calculation": ["The learned potential PET-OMat, finite-difference Hessian to precondition DFT's relaxation, 4 runs (2 atoms): 1 to 13 s each on 4 vCPUs (AMD EPYC), summing to 28 s.", "VASP, vdW-DF2 relaxation in a fixed cell for the elastic constants, 4 runs (2 atoms, 6,776 k-points): from 69 s (1 step) to 11 min (3 steps) on 16 vCPUs, summing to 24 min.", "Together these used 6.4 vCPU-hours."]}}